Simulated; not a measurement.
{"property": "capture of carriers at a defect's level", "host": "monoclinic HfO₂", "formula": "HfO2", "space_group": "P2_1/c", "defect": "Ca on a site of Hf next to Sr on a site of Hf", "symbol": "Ca_Hf–Sr_Hf", "level": "(-2/-3)", "method": "Every value is calculated by DFT, and not measured, in our plane-wave PAW DFT code. Each is under its method's name: the screened hybrid HSE06; DD-r²SCAN, which is r²SCAN with a share of 1/ε∞ = 0.22 of unscreened exact exchange; the middle-range hybrid HISS; or plain r²SCAN, whose gap is too narrow. The cell has 144 sites, on r²SCAN's lattice, with one mean-value k-point and smooth cutoffs centred on 510 eV (HSE06 and HISS) and 540 eV (DD-r²SCAN and r²SCAN). Each charge's start came from a search of many sites, shapes and spins in r²SCAN and HSE06, on an earlier build, or from further HSE06 relaxations that bettered it. HSE06 relaxed those starts. To find two states that a downhill path joins, one charge's structure is then given the other charge and relaxed. Each method relaxed both states at those spins, and followed each along the line through the minima, with closed shells kept unpolarised. Lower electronic states were searched for at both minima's structures, and not at the other points. The points take a looser SCF tolerance than the default, which moved a test's energy by under 0.2 meV. Where the carrier leaves its orbital on the defect, the difference of the two curves is extended as a straight line. Levels have Kumagai and Oba's correction (Phys. Rev. B 89, 195205), and count from that method's own band edges. The ions beyond the cell are added, as a second vibration that a point charge displaces, to the relaxation energies, Huang–Rhys factors, light, barriers and cross-sections. Cross-sections follow Alkauskas, Yan and Van de Walle (Phys. Rev. B 90, 075202), on each method's anharmonic curves. All take HSE06's electron–phonon coupling with the bands within 26 meV of the edge, uncorrected for the cell's charge, and a point charge's Sommerfeld factor at HSE06's harmonic mean mass. That analysis is by our own code. There is no spin–orbit coupling, dispersion term, vibrational entropy or narrowing of the gap by vibrations.", "lab_check": {"result": "This kind missed most of the marks that were set before it was compared with measurements. Only its levels passed. The figures are HSE06's, mostly for Si, Ge and GaN, and no gate oxide or silicon nitride was checked.", "levels": "Passed in HSE06 and DD-r²SCAN, and missed in the other two. 55 of 57 were found, and missed by 0.13 eV on average (10% of the gap), and by up to 0.67. DD-r²SCAN's missed by 0.13, HISS's by 0.18 and r²SCAN's by 0.28. Differences within a host missed by 0.14 eV, which is 90% of their mean size, though those over 0.2 eV had the right sign in 93% of pairs. The only three in oxides (Ga₂O₃ and ZnO) were all about 0.4 eV too shallow (34 to 71% of their depth). HSE06's gaps of GaN and AlN are 8% too narrow, and the other hybrids' 5 to 16% too wide. Oxides' gaps may be further off.", "relaxation_energies": "Missed. 20 were too large by 0.17 eV on average (53% of the measured mean), as an offset and not a factor, and the other hybrids' were larger still. In GaN about 0.07 eV of that comes from how the measured ones are defined. Changes within a host were good to 28%, and those over 0.1 eV had the right sign in 96% of pairs. Ten phonon energies were 37% too low, largely as they leave out the ions beyond the cell.", "light": "Missed. All 16 energies were too low, by 0.45 eV on average (17%; DD-r²SCAN's missed by 12% and HISS's by 11%) and by up to 1.3 in ZnO, though changes over 0.2 eV within a host all had the right sign. Ten widths in GaN were within 11% on average, but their order was unreliable.", "cross_sections": "Missed badly. 30 of 44 got a value. The 16 that release under three times their relaxation energy were off by a median factor of 10, and by up to 10⁵. The other 14 were off by a median factor of about 6,000, and by up to 10¹⁰ or more, nearly all too low, as were all 7 at attractive centres.", "barriers": "Missed. The cross-sections' own had a value for only 11, which missed by 0.02 eV on average, or as much as their size. Of the 16 classical barriers on the curves, 8 were under 0.1 eV, and the rest were 0.12 to 2.3 eV. So a high barrier or a small cross-section here doesn't show that the real capture is slow."}, "known_error": "A random sample, of 69 levels of 25 defects, was repeated in HSE06 in a cell about twice as large, at one k-point. In gaps over 2 eV the levels moved by 0.3% of the gap on average, the relaxation energies by 1.5% of their mean and the barriers by 5% of theirs. In narrower gaps those were 1.3%, 7% and 27%, the last mostly in a few cases. Cross-sections typically moved under twofold, but at worst by over 10⁵ (in Ge). By the later, fuller set of those repeats, about one in nine distances between the minima, and one in seven Huang–Rhys factors, moved by 10% or more. Searching 26 crossings in all coordinates changed their barriers by about 20% of their mean, and lowered 5 by over 0.1 eV. In a small cell, VASP's HSE06 repeated 172 sums of the two relaxation energies to 0.3% of their mean in the wider gaps, and to 0.5% in the narrower. In one more it ended in another electronic state, and was 55% higher. A barrier that rests on an extended curve is rough. Searching 61 defects again, with three times the random moves, found a lower state at 7 of their 183 stable charges (4%).", "definitions": "Q is the mass-weighted distance along the straight line from the higher charge's minimum (x = 0) to the lower's (x = 1). A charge's relaxation energy is its energy at the other's structure above its own minimum. Its phonon energy is from the cell's curvature along Q about that minimum, and its Huang–Rhys factor counts the phonons in its relaxation. A barrier on the curves is the least classical energy at which the two states meet, with the carrier at its band's edge. Tunnelling or a crossing off the line can make a real activation energy far lower, and a repulsive centre's field adds to it. Marcus's is (released − λ)²/4λ, for the mean relaxation energy λ, where the two are within twofold. A capture is inverted if it releases more than the final charge's relaxation energy. Light's energies are vertical ones, between the level and that band's edge. They're given where they lie in the gap and both charges keep the carrier on the defect, and don't show that it glows. A width is at half height, for a Gaussian. It takes one vibration along the line for all those in the cell, and so is narrower than they would give wherever soft and stiff ones both take part. A cross-section is for direct capture by many phonons alone, into one final structure, and is the coefficient over √(3kT/m), with the density-of-states mass. It leaves out capture through excited or hydrogen-like states, other vibrations, Auger capture and light, so a real one can be far larger. The carrier is taken to be in its band, though many oxides trap holes by themselves. A host's atom between the sites, with an empty site beside it, has sometimes just swung aside by about 1 Å, with its bonds whole. A small v is a vacancy.", "notes_with_values_in_HSE06_unless_they_name_another_method": ["In this host HSE06 traps a hole with no defect, about 0.11 eV from its band's edge. So a defect binds one only by as much as its level is deeper than that.", "Some of these results are doubtful; see the notes after them."], "band_gap_eV": {"HSE06": 5.72, "DD-r²SCAN": 6.58, "HISS": 6.58, "r²SCAN": 4.59}, "level_above_valence_band_eV": {"HSE06": 5.4, "DD-r²SCAN": 5.81, "HISS": 6.07, "r²SCAN": 2.01}, "distance_between_the_minima_u½Å": {"HSE06": 2.59, "DD-r²SCAN": 2.66, "HISS": 2.71, "r²SCAN": 4.25}, "longest_move_of_an_atom_Å": {"HSE06": 0.17, "DD-r²SCAN": 0.17, "HISS": 0.17, "r²SCAN": 0.54}, "part_of_each_relaxation_energy_from_ions_beyond_the_cell_eV": 0.28, "states": [{"charge": -2, "net_spin_μB": 0, "structure_in_HSE06": "One O lies between the sites, with 1 O at 1.45 Å, 1 Hf at 2.17 Å, 1 Ca at 2.27 Å and 1 Sr at 2.46 Å. One Ca lies on a 7-fold site of Hf, with 7 O at 2.20 to 2.40 Å. One Sr lies on a 7-fold site of Hf, with 7 O at 2.28 to 2.49 Å. A 3-fold site of O is empty, 1.71 Å from the O, 2.19 Å from the Ca and 1.87 Å from the Sr.", "relaxation_is_a_rough_one_from_an_extended_curve_in": "r²SCAN", "relaxation_energy_eV": {"HSE06": 1.06, "DD-r²SCAN": 1.12, "HISS": 1.17, "r²SCAN": 2.31}, "phonon_energy_meV": {"HSE06": 32, "DD-r²SCAN": 32, "HISS": 32, "r²SCAN": 58}, "Huang_Rhys_factor": {"HSE06": 28.0, "DD-r²SCAN": 30.0, "HISS": 31.0, "r²SCAN": 38.0}}, {"charge": -3, "net_spin_μB": 1, "structure_in_HSE06": "One O lies between the sites, with 1 O at 1.47 Å, 1 Hf at 2.13 Å, 1 Ca at 2.24 Å and 1 Sr at 2.48 Å. One Ca lies on a 7-fold site of Hf, with 7 O at 2.22 to 2.41 Å. One Sr lies on a 7-fold site of Hf, with 7 O at 2.29 to 2.55 Å. A 3-fold site of O is empty, 1.81 Å from the O, 2.08 Å from the Ca and 1.82 Å from the Sr.", "relaxation_is_a_rough_one_from_an_extended_curve_in": "r²SCAN", "relaxation_energy_eV": {"HSE06": 0.95, "DD-r²SCAN": 1.03, "HISS": 1.08, "r²SCAN": 3.64}, "phonon_energy_meV": {"HSE06": 30, "DD-r²SCAN": 31, "HISS": 31, "r²SCAN": 29}, "Huang_Rhys_factor": {"HSE06": 25.0, "DD-r²SCAN": 28.0, "HISS": 29.0, "r²SCAN": 120.0}}], "electron_capture": {"reaction": "Ca_Hf–Sr_Hf(-2) + e⁻ → Ca_Hf–Sr_Hf(-3)", "centre": "repulsive", "energy_released_eV": {"HSE06": 0.32, "DD-r²SCAN": 0.77, "HISS": 0.5, "r²SCAN": 2.57}, "barrier_rests_on_an_extended_curve_in": "r²SCAN", "barrier_on_the_curves_eV": {"DD-r²SCAN": 0.02, "HISS": 0.09}, "Marcus's_barrier_eV": {"HSE06": 0.12, "DD-r²SCAN": 0.02, "HISS": 0.09, "r²SCAN": 0.01}, "absorbed_light_that_frees_the_carrier_eV": {"HSE06": 1.39, "DD-r²SCAN": 1.89, "HISS": 1.67}, "doubts_on_the_cross_section": "With the coupling at Ca_Hf–Sr_Hf(-2) instead, HSE06 gives 3.2e-20 cm².", "direct_multiphonon_cross_section_at_300_K_cm²": {"HSE06": 1.4e-21, "DD-r²SCAN": 7.2e-20, "HISS": 5.1e-21}, "its_range_among_the_hybrids_in_decades": 1.7, "in_HSE06": {"coupling_eV_per_u½Å": 0.0067, "coupling_taken_at": "Ca_Hf–Sr_Hf(-3)", "Sommerfeld_factor_at_300_K": 0.00016, "coefficient_at_300_K_cm³_per_s": 1.4e-14, "cross_section_cm²": {"150 K": 1.8e-23, "450 K": 1.2e-20}, "its_activation_energy_near_300_K_eV": 0.15}}, "hole_capture": {"reaction": "Ca_Hf–Sr_Hf(-3) + h⁺ → Ca_Hf–Sr_Hf(-2)", "centre": "attractive", "energy_released_eV": {"HSE06": 5.4, "DD-r²SCAN": 5.81, "HISS": 6.07, "r²SCAN": 2.01}, "barrier_rests_on_an_extended_curve_in": "r²SCAN", "barrier_on_the_curves_eV": {"HSE06": "over 2.5", "DD-r²SCAN": "over 2.5", "HISS": "over 2.5", "r²SCAN": 0.02}, "Marcus's_barrier_eV": {"HSE06": "over 2.5", "DD-r²SCAN": "over 2.5", "HISS": "over 2.5", "r²SCAN": 0.08}, "emitted_light_eV": {"HSE06": 4.33, "DD-r²SCAN": 4.69, "HISS": 4.91}, "its_width_at_0_K_eV": {"HSE06": 0.52, "DD-r²SCAN": 0.52, "HISS": 0.53}, "doubts_on_the_cross_section": "In HSE06 the capture releases over three times its relaxation energy, where one vibration gives far too little, and other routes usually take over. An attractive centre often captures much faster through its hydrogen-like states.", "direct_multiphonon_cross_section_at_300_K_cm²": {"HSE06": "under 1e-24", "DD-r²SCAN": "under 1e-24", "HISS": "under 1e-24"}, "in_HSE06": {"coupling_eV_per_u½Å": 0.0054, "coupling_taken_at": "Ca_Hf–Sr_Hf(-2)", "Sommerfeld_factor_at_300_K": 45.0}}, "agreement_between_methods": {"the_level_lies": {"in the gap's upper half": "HSE06, DD-r²SCAN and HISS", "in the gap's lower half": "r²SCAN"}, "the_lower_barrier_on_the_curves_is": {"the electron's": "HSE06, DD-r²SCAN and HISS", "the hole's": "r²SCAN"}, "the_electron's_capture_is": {"not inverted": "HSE06, DD-r²SCAN, HISS and r²SCAN"}, "the_hole's_capture_is": {"inverted": "HSE06, DD-r²SCAN and HISS", "not inverted": "r²SCAN"}, "range_of_λ_among_the_hybrids_as_percent_of_its_mean": 11}, "atoms_in_HSE06": {"orbital_that_takes_the_carrier": "By Löwdin's projections at x = 0.5 and one k-point, which can make like atoms differ, it has 50% on Hf2 (mostly d), 12% on Sr1 (mostly d) and 6% on Ca1 (mostly s), and 5% on the half of the atoms that is furthest from the defect.", "bonds_and_near_distances_that_change_most_Å_from_-2_to_-3": ["Sr1–Hf2 3.43 → 3.29", "Hf3–O1 3.053 → 2.948", "Hf2–O12 2.015 → 2.115", "Hf4–O8 2.194 → 2.109", "Hf2–O11 2.204 → 2.289", "O5–Ca1 2.254 → 2.333", "O11–Hf5 2.301 → 2.228"], "columns": "atom | place at x = 0, in Å from the defect's middle | move to x = 1, in Å | moments at x = 0 and 1, in μB | Bader charges likewise", "nearest_atoms": ["O1 | -0.32 0.31 1.00 | 0.03 -0.04 0.11 | 0.00 0.03 | -0.72 -0.73", "Ca1 | -1.24 -1.52 0.03 | 0.03 0.09 -0.06 | 0.00 0.10 | 1.58 1.56", "Sr1 | 1.58 1.06 -0.35 | -0.05 -0.02 -0.02 | 0.00 0.15 | 1.59 1.53", "O2 | -0.38 -0.72 2.02 | -0.05 -0.07 0.10 | 0.00 0.02 | -0.77 -0.79", "Hf1 | -1.65 0.86 2.62 | 0.00 0.00 0.01 | 0.00 0.00 | 2.75 2.75", "O3 | -1.94 -2.96 -1.49 | 0.01 0.01 -0.01 | 0.00 0.00 | -1.40 -1.41", "O4 | 0.77 -2.38 0.31 | -0.02 -0.02 0.02 | 0.00 0.00 | -1.38 -1.38", "O5 | -2.38 -3.02 1.27 | 0.02 0.01 -0.02 | 0.00 0.00 | -1.40 -1.40", "O6 | 0.50 2.94 0.35 | -0.01 0.00 0.01 | 0.00 0.00 | -1.34 -1.34", "O7 | 2.53 -0.41 1.18 | 0.00 0.00 0.00 | 0.00 0.00 | -1.39 -1.39", "O8 | -2.22 -0.24 -1.65 | -0.17 -0.02 -0.04 | 0.00 0.04 | -1.43 -1.44", "Hf2 | -0.85 0.89 -2.77 | 0.06 -0.07 0.07 | 0.00 0.45 | 2.70 2.24", "O9 | 0.85 1.86 -2.46 | 0.05 0.01 -0.06 | 0.00 0.01 | -1.36 -1.37", "O10 | -2.91 -0.18 1.12 | 0.00 0.01 -0.01 | 0.00 0.00 | -1.40 -1.41", "O11 | -1.79 2.34 -1.40 | -0.06 0.04 0.00 | 0.00 0.02 | -1.42 -1.43", "Hf3 | 1.44 -1.87 2.21 | -0.01 0.01 0.00 | 0.00 0.00 | 2.75 2.75", "Hf4 | -2.96 -1.80 -2.99 | -0.01 0.01 -0.01 | 0.00 0.01 | 2.76 2.75", "O12 | -1.46 2.30 -4.07 | 0.01 0.01 0.03 | 0.00 0.02 | -1.39 -1.41", "Hf5 | -3.01 3.42 -3.02 | 0.02 -0.02 0.01 | 0.00 0.01 | 2.76 2.75"]}, "curves_in_HSE06": {"columns": "x | Q in u½Å | the cell's energy in eV above its own minimum, of Ca_Hf–Sr_Hf(-2) | of Ca_Hf–Sr_Hf(-3). Brackets mark a point that the curve leaves out, as one charge's electrons are changing their state there or before it, and a dash one that wasn't obtained.", "points": ["-1.77 | -4.58 | 2.605 | –", "-1.31 | -3.38 | 1.404 | –", "-0.86 | -2.23 | 0.604 | –", "-0.42 | -1.09 | 0.142 | (0.956)", "0.00 | 0.00 | 0.000 | 0.663", "0.25 | 0.65 | 0.050 | 0.392", "0.50 | 1.29 | 0.197 | 0.179", "0.75 | 1.94 | 0.441 | 0.046", "1.00 | 2.59 | 0.780 | 0.000", "1.44 | 3.72 | 1.601 | 0.145", "1.89 | 4.89 | 2.732 | 0.603", "2.35 | 6.09 | 4.181 | 1.401", "2.84 | 7.35 | 6.008 | 2.599"]}, "host_crystal": {"primitive_cell_Å": ["5.1136 0.0000 -0.0068", "0.0000 5.1816 0.0000", "-0.8647 0.0000 5.2237"], "supercell_matrix": [[-1, 2, -1], [1, 2, 1], [2, -1, -1]], "nearest_image_Å": 12.4, "means_over_directions_in_r²SCAN": {"optical_permittivity": 4.55, "static_permittivity": 17.6, "mean_longitudinal_optical_phonon_meV": 83}, "masses_of_one_band_and_valley_in_HSE06": {"electron": {"density_of_states": 1.6, "harmonic_mean": 1.3}, "hole": {"density_of_states": 3.1, "harmonic_mean": 2.7}}}, "notes_on_the_results": {"notes_with_values_in_HSE06_unless_they_name_another_method": ["This Ca_Hf–Sr_Hf(-3) lies 2.96 eV above the lowest that was found at that charge, and so is metastable. The level between the two charges' lowest states is at 2.44 eV from the valence band's edge.", "Ca_Hf–Sr_Hf(-3) is never the lowest charge (a negative U), by at least 0.22 eV: -2 and -4 are equal at 2.22 eV from the valence band's edge.", "In r²SCAN an atom ended over 0.25 Å from its start, so the values are for another structure than HSE06's."]}, "run_times": ["HSE06 relaxation and search for lower electronic states in our DFT code, 4 runs (144 atoms): 32 to 41 s each on one H100.", "HSE06 in our DFT code: both charges' relaxations, the points of both curves, and the searches for lower electronic states (144 atoms): 238 s on one H100.", "HSE06 relaxation of the perfect supercell, and band edges in the primitive cell, in our DFT code (144 atoms): 19 s on one H200.", "HSE06 electron–phonon couplings with the band edges in our DFT code (144 atoms): 188 s on one H100.", "DD-r²SCAN in our DFT code: both charges' relaxations, the points of both curves, and the searches for lower electronic states (144 atoms): 271 s on one H100.", "DD-r²SCAN relaxation of the perfect supercell, and band edges in the primitive cell, in our DFT code (144 atoms): 17 s on one H200.", "HISS in our DFT code: both charges' relaxations, the points of both curves, and the searches for lower electronic states (144 atoms): 354 s on one H100.", "HISS relaxation of the perfect supercell, and band edges in the primitive cell, in our DFT code (144 atoms): 49 s on one H200.", "r²SCAN in our DFT code: both charges' relaxations, the points of both curves, and the searches for lower electronic states (144 atoms): 2,332 s on 32 vCPUs (AMD EPYC 9755).", "r²SCAN relaxation of the perfect supercell, and band edges in the primitive cell, in our DFT code (144 atoms): 20 s on 32 vCPUs (AMD EPYC)."]}